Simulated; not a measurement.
{"formula": "SrPO3F", "space_group": "P2_1/c", "property": "large polarons", "method": {"name": "r²SCAN, by Fröhlich's model and Feynman's solution of it, from the band masses, the Born charges and the vibrations at Γ", "program": "dft", "known_error": "In our tests on six simple semiconductors and halides, the electrons' coupling lay within 20% of the value that follows from measurements in five (listed by Devreese, arXiv:cond-mat/0004497) and was half of it in CuCl (whose measured phonon we took from memory), and holes, edges of d or f bands and compounds of Pb, Bi or Po weren't tested."}, "notes": ["Masses are in electron masses, at the polar phonons' energy from each band edge, and α is the Fröhlich coupling. The model leaves out short-range forces, which can trap a carrier whatever its α.", "Here k is in the reciprocal vectors of the cell that is given.", "The remaining notes are on the crystal's structure and ground state.", "The gap in r²SCAN is typically 20 to 30% too narrow, by our tests."], "caution": "Some of these results are doubtful; see the notes after them.", "structure": {"cell": {"a": 6.707, "b": 7.118, "c": 8.724, "beta": 128.26}, "sites": [["Sr", "4e", 0.1651, 0.1376, 0.271], ["P", "4e", 0.2839, 0.6451, 0.1799], ["O", "4e", 0.1152, 0.6831, 0.6172], ["O", "4e", 0.1985, 0.0136, 0.741], ["O", "4e", 0.3529, 0.5994, 0.0494], ["F", "4e", 0.4419, 0.2042, 0.1224]], "relaxed_in": "r²SCAN", "starting_structure": "a calculated one from the Materials Cloud three-dimensional crystals database, as copied in the data set Massive Atomic Diversity"}, "values": {"electron_frohlich_coupling": 3.31, "electron_polaron_binding_meV": 160, "electron_polaron_mass_m_e": 1.0, "hole_frohlich_coupling": 14.1, "hole_polaron_binding_meV": null, "hole_polaron_mass_m_e": null, "mean_longitudinal_polar_phonon_meV": 46}, "ground_state": {"method": "r²SCAN", "program": "dft", "energy_above_hull_meV_per_atom": 0, "magnetic_order": "none"}, "notes_on_the_results": {"notes": ["ε∞ is 2.51 and ε₀ is 7.18, and 1/ε∞ − 1/ε₀, as a mean over directions, is 0.259. The longitudinal polar modes that screen most lie between 22 and 150 meV. One mean stands for them only roughly.", "Electrons, at Γ: the conductivity mass is 0.49, and α uses ⟨√m⟩² = 0.49. Summed over the polar modes, α is 3.31, and with a mean phonon of 46 meV the length √(ħ/2mω) is 13.0 Å. The polaron is bound by 160 meV, and its mass is 1.0.", "Holes, at a point near k = (0.56, 0.03, −0.21): the conductivity mass is 7.7, and α uses ⟨√m⟩² = 8.7. Summed over the polar modes, α is 14.07, and with a mean phonon of 46 meV the length √(ħ/2mω) is 3.1 Å. The polaron is bound by 1100 meV, and its mass is 6100. By direction and band, the masses run from about 5.7 to 19 or more, so one mass stands for them only roughly. The polaron's binding and mass count as no value, since so strongly coupled a carrier may well trap itself and hop, which a large polaron's model doesn't describe."]}, "run_times": {"this_property": ["r²SCAN DFPT Γ-point phonons, permittivity and Born charges with their ground state (24 atoms, 36 k-points, further k-points of its own for the field's response): 53 s on 16 vCPUs (AMD EPYC).", "r²SCAN single point with band energies, 2 runs (24 atoms, 36 k-points): 17 s (bands at 105 k-points) and 28 s (bands at 393 k-points) on 16 vCPUs (AMD EPYC).", "r²SCAN single point with band energies (24 atoms, 36 k-points, bands at 1 k-point): 11 s on 4 vCPUs (AMD EPYC).", "Together these used 27 vCPU-minutes."]}}